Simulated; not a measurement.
{"reaction": "AlHMe2 + NH3 → AlHMe(NH2) + CH4", "what": "Exchange of Me in hydridodimethylaluminium (DMAH) with NH3, in the gas", "ligands": {"Me": "methyl", "NH2": "amido"}, "about": "Each species is calculated as one uncharged molecule in vacuum, in its lowest form found, whatever its form in a real solid, liquid or vapour. Molecules are chosen to fill series, and some have never been made.", "series": ["Exchange of Me in AlMe2Z with NH3, in the gas", "Exchange of Me in AlHMe2 with a co-reactant, in the gas"], "method": {"program": "The DFT code, in Gaussian basis sets, with all electrons and scalar relativity (X2C).", "structures": "Shapes, conformers and spins were searched with the learned potential OrbMol-v2. The lowest few of each spin were then relaxed in PBE0-D3(BJ), which also gave the harmonic vibrations. That used x2c-TZVPPall on C and H, and the energies' basis on other atoms.", "energies": "Single points on those structures, each with a search for lower electronic states, in x2c-TZVPPall (quadruple zeta from K on) with added diffuse functions, and with no counterpoise correction. Open shells are unrestricted, and so is a singlet where that lowers it. Each species has the spin that is lowest in ωB97M-V, which is the main method. ωB97M(2) is a double hybrid.", "CCSD(T)": "On restricted Hartree–Fock orbitals, in x2c-TZVPPall, plus MP2's change on going to x2c-QZVPPall with added diffuse functions. Hf to Hg instead have cc-pwCVTZ-PP and cc-pwCVQZ-PP, with core potentials. The valence is correlated, with any shells just under it, and the rest is frozen. It isn't extrapolated to a complete basis.", "thermal_terms": "An ideal gas at 1 bar, of rigid rotors with PBE0-D3(BJ)'s unscaled harmonic vibrations. The entropy of modes under about 100 cm⁻¹ is damped by Grimme's formula. Only one conformer counts, so entropies and free energies of floppy molecules are rough. All the methods share these terms, and the spin–orbit shift.", "charges_and_bond_orders": "Intrinsic charges and spin populations come from the DFT code's own form of intrinsic atomic orbitals, and bond orders are Wiberg–Mayer indices in similar orbitals.", "spin_orbit_coupling": "Only degenerate radicals' first-order lowering is counted, from their PBE0 orbitals, or for a free atom from the DFT code's built-in PBE atom."}, "check_against_measurements": "This reaction counts as unchecked, as the check had too few cases like it. On 30 measured exchange enthalpies (nearly all the mean, per ligand, of replacing all of a centre's halides, methyls or hydrides with HF or water), ωB97M-V is off by a mean of 5 kJ/mol (11%), and passes the marks that were set beforehand.", "check_of_the_search": "Of 139 random reactions that were searched again, with 2.5 times the effort and other random starts, 0 of 263 species and 2 of 32 saddles came out over 4 kJ/mol lower. The largest fall in a barrier was 41 kJ/mol (13%). The reaction enthalpies moved by a mean of 0.1 kJ/mol (0.04%). That leaves out 1 whose repeat hadn't ended.", "products_less_reactants": {"enthalpy_at_298_K_kJ_per_mol": {"ωB97M-V": -101.2, "PBE0-D3(BJ)": -97.2, "r²SCAN-D4": -104.2, "ωB97M(2)": -102.9, "CCSD(T)": -104.3}, "agreement": "The 5 values agree on its sign. They span 7 kJ/mol, or 7% of ωB97M-V's.", "its_parts_kJ_per_mol": {"ωB97M-V electronic energy": -102.8, "spin–orbit shift": 0.0, "PBE0-D3(BJ) zero-point energy": 3.3, "heating to 298 K": -1.8}, "PBE0-D3(BJ)_entropy_at_298_K_J_per_mol_K": -17, "ωB97M-V_Gibbs_energy_at_1_bar_kJ_per_mol": {"298 K": -96, "500 K": -94, "700 K": -91}, "D3(BJ)_dispersion's_part_of_PBE0's_value_kJ_per_mol": 0.6}, "barrier": {"path": "One step, in the reactant's spin, in which one molecule of the co-reactant binds to the centre, and passes a hydrogen to the leaving ligand's donor atom. No other mechanism was searched, and one may be faster. Any complex of the two reactants isn't calculated here. Where a Lewis acid meets a base such as NH3 or H2O, the barrier from their complex can be higher by 100 kJ/mol or more.", "search": "It's the lowest found in 16 tries with the learned potential OrbMol-v2, refined in PBE0-D3(BJ). Only the potential's own saddle, which lies close by, was followed downhill to both sides.", "check_against_measurements": "This kind of step is unchecked, as the check had no such case. A check on 9 measured activation energies (of β-hydride elimination from alkyls of B, Al and Ga, and of the decay of SiH4, Si2H6 and GeH4) missed its marks, as only 5 gave a saddle in PBE0. With ωB97M-V added for such saddles, 9 of the same cases give one, and ωB97M-V is off by a mean of 10 kJ/mol (6.3%), and most on Si2H6, whose saddle lies under its products. Its changes between like molecules are 83% off, and too few are clear for a verdict.", "from_the_separate_reactants_to_the_saddle_without_tunnelling": {"enthalpy_at_298_K_kJ_per_mol": {"ωB97M-V": 17.6, "PBE0-D3(BJ)": 3.0, "r²SCAN-D4": -4.5, "ωB97M(2)": 21.0, "CCSD(T)": 19.2}, "agreement": "The 5 values disagree on its sign. They span 25 kJ/mol, or 145% of ωB97M-V's.", "its_parts_kJ_per_mol": {"ωB97M-V electronic energy": 24.0, "spin–orbit shift": 0.0, "PBE0-D3(BJ) zero-point energy": -0.2, "heating to 298 K": -6.2}, "PBE0-D3(BJ)_entropy_at_298_K_J_per_mol_K": -153, "ωB97M-V_Gibbs_energy_at_1_bar_kJ_per_mol": {"298 K": 63, "500 K": 93, "700 K": 122}, "D3(BJ)_dispersion's_part_of_PBE0's_value_kJ_per_mol": -8.2}, "saddle_in_PBE0-D3(BJ)": {"imaginary_wavenumber_cm⁻¹": 1434, "breaking": [{"bond": "N–H", "length_Å": 1.338, "order": 0.41}, {"bond": "Al–C", "length_Å": 2.172, "order": 0.35}], "forming": [{"bond": "C–H", "length_Å": 1.424, "order": 0.39}, {"bond": "Al–N", "length_Å": 1.915, "order": 0.52}], "moving_hydrogen's_intrinsic_charge_e": 0.28, "centre's_intrinsic_charge_e": 1.04, "atoms_Å": "Al 0.000 0.000 0.000; H -1.147 -1.088 -0.167; C -0.353 0.991 1.900; H -1.341 1.222 2.303; H 0.385 1.662 2.344; H -0.115 -0.011 2.289; C 1.908 -0.393 -0.148; H 2.214 -1.190 0.536; H 2.165 -0.726 -1.158; H 2.530 0.480 0.074; N -0.511 1.704 -0.710; H -0.515 1.603 0.624; H 0.163 2.345 -1.102; H -1.411 1.854 -1.142"}}, "rates": {"method": "Transition-state theory for this one path, with no tunnelling or recrossing, for a free precursor molecule in 100 Pa of the co-reactant. It's capped where the step or its reverse would outrun the collisions of hard spheres 5 Å across. Where the two bind by over about 90 kJ/mol, most of the precursor can be held as their complex, and reacts more slowly than this. It's the forward rate alone, in the high-pressure limit, so a small molecule at a reactor's pressure can be far slower, and a surface far faster. The rates aren't checked against measurements, and an error of 10 kJ/mol changes one 8-fold at 300 °C. The methods share their entropies, whose error can be tenfold too, and isn't in the spread.", "200 °C": {"log10_of_the_rate_per_s": {"ωB97M-V": 0.1, "PBE0-D3(BJ)": 1.8, "r²SCAN-D4": 2.6, "ωB97M(2)": -0.2, "CCSD(T)": 0.0}, "spread_across_methods_in_powers_of_ten": 2.8, "in_ωB97M-V": {"set_by": "the saddle", "ΔH_kJ_per_mol": 18, "log10_of_the_prefactor_of_exp(−ΔH/RT)_per_s": 2.1}}, "300 °C": {"log10_of_the_rate_per_s": {"ωB97M-V": 0.6, "PBE0-D3(BJ)": 1.9, "r²SCAN-D4": 2.6, "ωB97M(2)": 0.3, "CCSD(T)": 0.5}, "spread_across_methods_in_powers_of_ten": 2.3, "in_ωB97M-V": {"set_by": "the saddle", "ΔH_kJ_per_mol": 19, "log10_of_the_prefactor_of_exp(−ΔH/RT)_per_s": 2.3}}, "400 °C": {"log10_of_the_rate_per_s": {"ωB97M-V": 1.0, "PBE0-D3(BJ)": 2.1, "r²SCAN-D4": 2.7, "ωB97M(2)": 0.7, "CCSD(T)": 0.8}, "spread_across_methods_in_powers_of_ten": 2.0, "in_ωB97M-V": {"set_by": "the saddle", "ΔH_kJ_per_mol": 20, "log10_of_the_prefactor_of_exp(−ΔH/RT)_per_s": 2.5}}}, "species": [{"species": "AlHMe2", "name": "hydridodimethylaluminium (DMAH)", "formula": "C2H7Al", "spin": "singlet", "starts_relaxed": {"by the learned potential": 16, "by DFT, until clearly higher": 1}, "in_PBE0-D3(BJ)": {"bonds_to_the_centre": [{"ligand": "H", "count": 1, "distances_Å": {"Al–H": 1.593}, "bond_order": 0.9, "relaxed_force_constant_N_per_m": 203, "ligand's_intrinsic_charge_e": -0.25}, {"ligand": "Me", "count": 2, "distances_Å": {"Al–C": 1.953}, "bond_order": 0.84, "relaxed_force_constant_N_per_m": 229, "ligand's_intrinsic_charge_e": -0.39}], "angles_degrees": {"C–Al–C": [121], "C–Al–H": [119, 120]}, "centre's_charge_e": {"intrinsic": 1.03, "Bader": 2.27}, "dipole_moment_D": 0.67, "highest_filled_level_eV": -7.76, "orbital_gap_eV": 6.87, "zero_point_energy_kJ_per_mol": 201.6, "entropy_at_298_K_J_per_mol_K": 316, "strongest_harmonic_infrared_bands_[cm⁻¹,km/mol]": [[710, 130], [740, 80], [776, 264], [1216, 54], [1884, 245]], "atoms_Å": "Al 0.000 0.000 0.000; H -1.112 -0.915 -0.681; C -0.494 1.126 1.518; H -1.527 1.475 1.458; H 0.158 1.996 1.629; H -0.413 0.551 2.447; C 1.837 -0.031 -0.665; H 2.546 -0.225 0.146; H 2.001 -0.779 -1.443; H 2.112 0.944 -1.080"}}, {"species": "NH3", "name": "ammonia", "formula": "H3N", "smiles": "N", "spin": "singlet"}, {"species": "AlHMe(NH2)", "name": "amidohydrido(methyl)aluminium", "formula": "CH6AlN", "spin": "singlet", "starts_relaxed": {"by the learned potential": 24, "by DFT, until clearly higher": 1}, "in_PBE0-D3(BJ)": {"bonds_to_the_centre": [{"ligand": "H", "count": 1, "distances_Å": {"Al–H": 1.586}, "bond_order": 0.9, "relaxed_force_constant_N_per_m": 209, "ligand's_intrinsic_charge_e": -0.25}, {"ligand": "Me", "count": 1, "distances_Å": {"Al–C": 1.949}, "bond_order": 0.84, "relaxed_force_constant_N_per_m": 233, "ligand's_intrinsic_charge_e": -0.39}, {"ligand": "NH2", "count": 1, "distances_Å": {"Al–N": 1.77}, "bond_order": 0.99, "relaxed_force_constant_N_per_m": 387, "ligand's_intrinsic_charge_e": -0.4}], "angles_degrees": {"C–Al–H": [124], "C–Al–N": [119], "H–Al–N": [116]}, "centre's_charge_e": {"intrinsic": 1.03, "Bader": 2.31}, "dipole_moment_D": 0.98, "highest_filled_level_eV": -7.4, "orbital_gap_eV": 7.05, "zero_point_energy_kJ_per_mol": 178.1, "entropy_at_298_K_J_per_mol_K": 305, "strongest_harmonic_infrared_bands_[cm⁻¹,km/mol]": [[429, 161], [671, 71], [742, 141], [837, 207], [1913, 208]], "atoms_Å": "Al 0.000 0.000 0.000; H -1.033 -0.766 -0.928; C 1.753 -0.688 0.502; H 2.517 0.094 0.487; H 1.735 -1.093 1.519; H 2.085 -1.493 -0.158; N -0.522 1.577 0.612; H -1.414 2.000 0.414; H 0.018 2.182 1.208"}}, {"species": "CH4", "name": "methane", "formula": "CH4", "smiles": "C", "spin": "singlet"}], "run_times": ["search over shapes, conformers and spins, with the learned potential OrbMol-v2, 4 runs (4 to 10 atoms): 11 to 27 s each on 4 vCPUs (AMD EPYC).", "PBE0-D3(BJ) relaxations and vibrations, in the DFT code, 4 runs (4 to 10 atoms): 7 to 19 s each on 4 vCPUs (AMD EPYC).", "single points in four functionals, with PBE0's charges and bond orders, in the DFT code, 5 runs (4 to 14 atoms): 14 to 47 s each on 4 vCPUs (AMD EPYC).", "CCSD(T) in a triple-zeta basis, and MP2 in a quadruple-zeta one, in the DFT code, 2 runs (9 to 10 atoms): 8 s each on 8 vCPUs (AMD EPYC).", "CCSD(T) in a triple-zeta basis, and MP2 in a quadruple-zeta one, in the DFT code, 2 runs (4 to 5 atoms): 3 to 5 s each on 4 vCPUs (AMD EPYC).", "search for the saddle point, with the learned potential OrbMol-v2 (14 atoms): 128 s on 4 vCPUs (AMD EPYC).", "PBE0-D3(BJ) saddle search and vibrations, in the DFT code (14 atoms): 24 s on 4 vCPUs (AMD EPYC).", "CCSD(T) in a triple-zeta basis, and MP2 in a quadruple-zeta one, in the DFT code (14 atoms): 17 s on 16 vCPUs (AMD EPYC)."]}